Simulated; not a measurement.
{"formula": "Cu2ZnGeSe4", "space_group": "I-42m", "property": "relaxed structure and ground state", "method": {"name": "MS2", "program": "VASP 6.6.1", "in_general": "The crystal is relaxed with density functional theory in VASP, a plane-wave PAW code, using MS2, a meta-GGA functional, with spin. DFT starts from a learned potential's guess (PET-MAD or PET-OMat) where that lies near the starting structure, and from the starting structure too where the guess goes far. A few collinear magnetic orders are tried wherever a moment survives, and the relaxation keeps the starting symmetry unless such an order lowers it. All this is at 0 K, for perfectly ordered crystals, without zero-point energy, spin–orbit coupling, a Hubbard U or long-range dispersion forces. VASP gives the energies, forces and stresses, and our own optimiser moves the atoms and the cell, with the stress corrected for the finite cutoff. In our tests, runs on one structure settled in states up to 0.17 eV per atom apart, and volumes were up to 8% too small."}, "values": {"volume_Å3_per_atom": 21.49, "density_g_per_cm3": 5.61, "formation_energy_eV_per_atom": -0.303, "band_gap_eV": 0.0, "magnetic_order": "none"}, "structure": {"cell": {"a": 5.556, "c": 11.139}, "sites": [["Cu", "4d", 0, 0.5, 0.25], ["Zn", "2a", 0, 0, 0], ["Ge", "2b", 0, 0, 0.5], ["Se", "8i", 0.2451, 0.2451, 0.3707]], "relaxed_in": "MS2", "starting_structure": "a calculated one from the Materials Project", "before_relaxation": {"space_group": "I-42m", "cell": {"a": 5.653, "c": 11.291}, "sites": [["Cu", "4d", 0, 0.5, 0.25], ["Zn", "2a", 0, 0, 0], ["Ge", "2b", 0, 0, 0.5], ["Se", "8i", 0.2456, 0.2456, 0.3699]]}}, "notes_on_the_results": {"notes": ["Relaxed Cu₂ZnGeSe₄: space group I-42m, 8 atoms in the primitive cell, 21.49 Å³ per atom, 5.61 g/cm³", "Neighbours: Cu has 4 Se at 2.38 Å [CuSe₄ tetrahedron]. Zn has 4 Se at 2.47 Å [ZnSe₄ tetrahedron]. Ge has 4 Se at 2.40 Å [GeSe₄ tetrahedron]. Se has 2 Cu at 2.38 Å, 1 Ge at 2.40 Å and 1 Zn at 2.47 Å. The shortest Cu–Cu distance is 3.93 Å, Zn–Ge 3.93 Å, Cu–Zn 3.93 Å and Cu–Ge 3.93 Å.", "Formation energy: −0.303 eV per atom, from fcc Cu (space group Fm-3m), hcp Zn (space group P6_3/mmc), Ge (space group Fd-3m) and trigonal Se (space group P3_121).", "Magnetism: no moments. No lower state came from starting with parallel spins.", "Band gap (MS2): none, or under 0.05 eV, as the valence and conduction bands touch or nearly do. They are at most 0.03 eV apart, and the search goes no further. The density of states at the Fermi level, averaged over about 0.1 eV, is under 0.02 per eV per atom."]}, "run_times": {"this_calculation": ["VASP, MS2 single point, 4 runs (8 atoms): from 3.0 min (147 k-points, light settings) to 4.7 min (245 k-points) on 4 vCPUs, summing to 16 min.", "The learned potential PET-OMat, finite-difference Hessian to precondition DFT's relaxation (8 atoms): 14 s on 4 vCPUs (AMD EPYC).", "VASP, MS2 relaxation (8 atoms, 147 k-points, 3 steps): 6.0 min on 16 vCPUs (Intel Xeon).", "VASP, MS2 single point with band energies (8 atoms, 245 k-points, bands at 278 k-points): 13 min on 16 vCPUs (AMD EPYC).", "Together these used 6.0 vCPU-hours."]}}